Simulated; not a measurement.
{"step": "HCHO* → HCO* + H*", "face": "η₂-CuAl(001)", "about": "Part of a network of reactions for the thermal atomic layer deposition of CuAl on itself. The slab was cut from the crystal at rev-vdW-DF2's lattice (a = 12.064, b = 4.085, c = 6.914 Å), and is 11.3 Å thick, with its lowest 70% of atoms held and Al and Cu outermost. That cell is monoclinic, with β = 124.9°. In rev-vdW-DF2 it had the lowest surface energy of 43 endings of 6 low-index faces that aren't polar, each in its smallest cell, at chemical potentials midway between those of the film's equilibria with its two neighbouring solids. In rev-vdW-DF2's tests of this slab with Cl, CO and an adatom, a finer k-mesh than the energies' moved an energy of adsorption by up to 0.02 eV (1.6%), a wider cell (where the site was the same) by 0.01 eV (1.1%), and more held layers by 0.05 eV (3.6%), where the percentages are of those energies' mean size. The film is taken to be this form of the crystal, though it may grow in another, or be amorphous.", "method": "Plane-wave PAW DFT in our DFT code. rev-vdW-DF2 made the structures and vibrations, from starts that learned potentials proposed, and r²SCAN+rVV10, optB88-vdW and RPBE are single points on those structures. optB88-vdW is close kin to rev-vdW-DF2, so their agreement shows little, and RPBE has no dispersion, so it binds large fragments too weakly. A star marks what is adsorbed. Each fragment is alone in its cell on a clean face, where a film that grows is crowded and rough. Energies are electronic, with no zero-point energy unless they say so. The slab is Al60Cu55, with its lowest 80 atoms held, in a cell of 1.23 nm² by 27.5 Å, with a dipole correction. Its k-mesh is 2×2 shifted for structures and 3×3 shifted for energies, which are extrapolated from a Gaussian smearing of 0.2 eV. Each energy had a search for lower electronic states. rev-vdW-DF2's also tested for a magnet, and the other methods have spin only where it found one. Wavenumbers are with the slab held still, so by the reduced mass the stretch of a bond to one of its atoms is too low, by up to about half where that atom is much the lighter. Reactants and products are each at their lowest found, and apart, from runs that aren't among those timed here. Free molecules and solids were relaxed in rev-vdW-DF2 too, in cells and meshes of their own, and each method has one cutoff for them and the slab. Atoms count as bonded within 1.22 times the sum of their covalent radii plus 0.1 Å, and hollows of different stacking aren't told apart.", "search": "The learned potential PET-MAD began 18 scans and 40 guesses with the bonds half made, and refined the lowest, which it also tried at 24 other places. Another learned potential climbed from 32 copies of the lowest tops. DFT tried 3 of the lowest paths, and a lower one may exist. Moves between sites and conformers are taken to be faster than the step. One calculator jumped between all these structures, which is the likely cause of any warning on its trajectory's energy.", "known_errors": ["Against 15 barriers of small molecules on Ru, Rh, Ir and NiAl, derived from measurements (three are those of functionals that match molecular beams, one of them RPBE), the mean absolute error was 0.41 eV (46% of the mean size) in rev-vdW-DF2, 0.50 (55%) in r²SCAN+rVV10, 0.35 (39%) in optB88-vdW and 0.16 (18%) in RPBE. On average rev-vdW-DF2 put the 7 from the gas 0.56 eV (77%) too low, the 5 splittings on the surface 0.29 eV (31%) too low and the 3 recombinations 0.28 eV (22%) too high. In rev-vdW-DF2, 29 differences between them of over 0.2 eV (0.87 on average) were 58% off, and 86% had the right sign. So rev-vdW-DF2 missed our pass mark (0.2 eV and 25%, with differences under 50% off and 85% right in sign). RPBE met it. Trends between faces are barely tested. No measured case had a halogen, a precursor or a large ligand, or was on Mo or a silicide.", "A random 162 steps were searched again on PET-MAD alone, about three times as hard and from another seed. In rev-vdW-DF2 its top was over 0.1 eV lower (about 14% of a typical barrier) in 24, and that much higher in 11. Only 10 of the lower ones were converged saddles that lead to the products, and those were at most 0.5 eV lower.", "As a test of the program alone, VASP made r²SCAN+rVV10 single points on the same structures for 1099 steps of smaller fragments without spin. Its barriers differed from our DFT code's by a mean 0.004 eV (0.6% of their mean size), and by at most 0.03."], "outcome": "The top is a saddle that was converged on DFT's forces, with a negative curvature along its mode. DFT relaxations from its two sides gave the structures before and after it. Those could stop at 0.05 eV/Å, so either may be a shelf and no true minimum.", "top_above_the_reactants_eV": {"rev-vdW-DF2": 0.84, "r²SCAN+rVV10": 0.88, "optB88-vdW": 0.83, "RPBE": 0.88, "range": "0.05 eV, 6% of their mean size (0.05 eV without RPBE)"}, "top_above_the_free_molecule_eV": {"rev-vdW-DF2": -1.34, "r²SCAN+rVV10": -1.35, "optB88-vdW": -1.48, "RPBE": -0.71, "range": "0.77 eV, 63% of their mean size (0.14 eV without RPBE)", "signs": "agree"}, "reaction_energy_eV": {"rev-vdW-DF2": 0.7, "r²SCAN+rVV10": 0.73, "optB88-vdW": 0.66, "RPBE": 0.69, "range": "0.07 eV, 10% of their mean size (0.07 eV without RPBE)", "signs": "agree"}, "rates": {"about": "By transition-state theory, at kT/h over the highest in free energy of the top and the two sides, with no tunnelling, diffusion or count of equivalent paths. Where two fragments meet, a constant is per site, and is to be multiplied by both coverages. The adsorbate's atoms vibrate harmonically on a rigid slab, with imaginary modes and those under 50 cm⁻¹ raised to that, which understates the entropy of what is loosely bound.", "°C": [200, 300, 400], "forward": {"rev-vdW-DF2_zero_point_change_to_the_top_eV": -0.15, "rev-vdW-DF2_prefactor_over_the_top_at_300_°C_per_s": "4.3e+12", "log10_rate_constant_per_s": {"rev-vdW-DF2": [5.2, 6.6, 7.5], "r²SCAN+rVV10": [4.9, 6.3, 7.3], "optB88-vdW": [5.3, 6.7, 7.6], "RPBE": [4.8, 6.2, 7.2], "range": [0.5, 0.5, 0.4], "range_without_RPBE": [0.4, 0.4, 0.3]}}, "backward": {"rev-vdW-DF2_zero_point_change_to_the_top_eV": -0.02, "rev-vdW-DF2_prefactor_over_the_top_at_300_°C_per_s": "3.3e+12", "log10_rate_constant_per_s": {"rev-vdW-DF2": [11.1, 11.4, 11.6], "r²SCAN+rVV10": [11.1, 11.4, 11.5], "optB88-vdW": [10.8, 11.1, 11.4], "RPBE": [10.7, 11.0, 11.2], "range": [0.4, 0.4, 0.4], "range_without_RPBE": [0.3, 0.3, 0.2]}}, "from_the_gas": {"about": "Of an ideal gas that is trapped at every collision, and then either leaves or takes this step, on 15 sites a nm².", "collisions_per_site_and_s_at_10_Pa": [15000.0, 13000.0, 12000.0], "log10_chance_per_collision": {"rev-vdW-DF2": [0.0, 0.0, 0.0], "r²SCAN+rVV10": [0.0, 0.0, 0.0], "optB88-vdW": [0.0, 0.0, 0.0], "RPBE": [0.0, 0.0, 0.0], "range": [0.0, 0.0, 0.0], "range_without_RPBE": [0.0, 0.0, 0.0]}}}, "in_rev-vdW-DF2": {"apart": {"HCHO*": "C to 1 Al; O to 1 Al", "HCO*": "C to 1 Al; O to 1 Al", "H*": "H to 1 Al"}, "along_the_path": {"before": {"eV_against_the_top_on_the_structures_mesh": -0.78, "parting_C1–H3_Å": 1.11, "bonded": "C to 1 Al; O to 1 Al"}, "top": {"eV_against_the_top_on_the_structures_mesh": 0.0, "parting_C1–H3_Å": 1.98, "bonded": "C to 1 Al; H to 1 Al; O to 1 Al"}, "after": {"eV_against_the_top_on_the_structures_mesh": -0.06, "parting_C1–H3_Å": 2.87, "bonded": "C to 1 Al; H to 1 Al; O to 1 Al"}}, "at_the_top": {"bonds_to_the_slab_Å": {"C1–Al(s)": [2.05], "H3–Al(s)": [1.68], "O4–Al(s)": [1.87]}, "own_bonds_Å": {"C1–H2": 1.11, "C1–O4": 1.29}, "bader_charge_e": -1.66, "bader_charges_e": {"C1": 0.2, "H2": 0.04, "H3": -0.59, "O4": -1.3}, "work_function_eV": {"clean": 4.09, "with_it": 4.26}, "largest_move_of_a_slab_atom_Å": 0.44, "wavenumbers_cm-1": "380i 167 271 353 365 500 604 772 1271 1297 1468 2886", "structure_Å": "C1 0.00 0.00 1.81; H2 -0.20 0.36 2.84; H3 -1.97 0.08 1.64; O4 0.34 -1.25 1.78; Al(s) 0.28 1.18 0.16; Al(s) -2.84 -0.28 0.25; Al(s) 0.51 -2.25 0.21"}}, "notes": ["No barrier was sought between the gas and its adsorbed state."], "run_times": ["a search for a fragment's poses with the learned potential PET-MAD (119 atoms): 282 s on 16 vCPUs (Intel Xeon).", "a search for a step's saddles with the learned potential PET-MAD (119 atoms): 1,549 s on 16 vCPUs (AMD EPYC).", "rev-vdW-DF2 search for a saddle and its ends in our DFT code, with the learned potential PET-MAD choosing the steps (119 atoms): 1,042 s on 16 vCPUs (AMD EPYC).", "rev-vdW-DF2 relaxation of a slab in our DFT code (115 atoms): 109 s on 16 vCPUs (Intel Xeon).", "rev-vdW-DF2 single point on a slab in our DFT code, with a search for lower electronic states, 3 runs (115 to 119 atoms): 61 to 696 s each on 16 vCPUs (AMD EPYC, Intel Xeon).", "r²SCAN+rVV10 single point on a slab in our DFT code, with a search for lower electronic states, 2 runs (115 to 119 atoms): 171 to 188 s each on 16 vCPUs (AMD EPYC).", "optB88-vdW single point on a slab in our DFT code, with a search for lower electronic states, 2 runs (115 to 119 atoms): 188 to 266 s each on 16 vCPUs (Intel Xeon).", "RPBE single point on a slab in our DFT code, with a search for lower electronic states, 2 runs (115 to 119 atoms): 43 to 52 s each on 16 vCPUs (AMD EPYC).", "searches for saddles and their ends with a learned potential, and not DFT (119 atoms): 24 s on one shared H100.", "rev-vdW-DF2 force constants of an adsorbate by finite differences in our DFT code (119 atoms): 1,234 s on 16 vCPUs (Intel Xeon)."]}